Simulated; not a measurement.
{"formula": "NbO(AsO4)", "space_group": "Pna2_1", "property": "orbital make-up of the electronic states", "method": {"name": "r²SCAN, with Löwdin's projections of the states", "program": "our DFT code", "known_error": "In our tests on 61 crystals, our DFT code and VASP agreed within 0.05 eV on a centre and 1 point on a share nine times in ten, but another choice of orbitals often changes a share by 10 to 60% of itself, and typically moves a centre by 0.1 eV, or by 0.3 for an early metal's d and 0.7 for a metal's p."}, "notes": ["Our DFT code projects the states on free atoms' orbitals, made orthogonal by Löwdin's method, and our own script averages over energy, so counts and shares are approximate.", "A shell's centre is the mean energy of the middle 80% of its filled states, over all its element's atoms, and its marks are the means around their 10% and 90% points. Its count includes its share of the bonds, so a formally empty shell has one too.", "What a shell has below the lowest energy that is counted, as in the 2s bands of N, O and F, is left out, so its count can be short.", "Energies are from the valence-band top, and states are counted down to −12 eV, or −17 for As 4s. A shell may have gaps between its marks, so its centre is a mean and needn't be a level. Weight in a distant band can pull a mark far out, and the centre too.", "The shares of the highest filled and the lowest empty state are means over any states that are degenerate with them. Those within 0.3 eV can differ, since a flatter band nearby can outweigh that state.", "The rest of the states lies in shells that aren't named, such as most elements' outer s, or in no orbital, as between the atoms. Most metals' empty p shells aren't projected on, so their neighbours' counts and shares take in part of that weight.", "The remaining notes are on the crystal's structure and ground state.", "In a wide-gap oxide of Ti, V, Nb, Ta, Mo or W, the gap in r²SCAN is typically 0 to 15% below the measured edge of absorption, by our tests."], "values": {"filled_shells": {"Nb 4d": {"electrons_per_atom": 2.5, "centre_eV": -3.57, "lower_mark_eV": -6.4, "upper_mark_eV": -1.7}, "As 4s": {"electrons_per_atom": 0.5, "centre_eV": -8.59, "lower_mark_eV": -8.9, "upper_mark_eV": -7.5}, "As 4p": {"electrons_per_atom": 1.1, "centre_eV": -4.69, "lower_mark_eV": -5.8, "upper_mark_eV": -1.8}, "O 2p": {"electrons_per_atom": 4.9, "centre_eV": -2.17, "lower_mark_eV": -5.7, "upper_mark_eV": -0.3}}, "shares_within_0.3_eV_of_the_valence_band_top_percent": {"O 2p": 98, "Nb 4d": 1, "the rest": 1}, "shares_within_0.3_eV_of_the_conduction_band_bottom_percent": {"Nb 4d": 82, "O 2p": 11, "As 4p": 3, "As 4s": 1, "the rest": 4}, "shares_of_the_highest_filled_state_percent": {"O 2p": 98, "Nb 4d": 1, "the rest": 1}, "shares_of_the_lowest_empty_state_percent": {"Nb 4d": 84, "O 2p": 8, "As 4p": 4, "the rest": 3}}, "structure": {"cell": {"a": 11.647, "b": 6.798, "c": 5.426}, "sites": [["Nb", "4a", 0.0591, 0.1593, 0], ["As", "4a", 0.1541, 0.4686, 0.4791], ["O", "4a", 0.0101, 0.0314, 0.2897], ["O", "4a", 0.0853, 0.6842, 0.5049], ["O", "4a", 0.1123, 0.3106, 0.6968], ["O", "4a", 0.1339, 0.3798, 0.1958], ["O", "4a", 0.2049, 0.0129, 0.0116]], "relaxed_in": "r²SCAN", "starting_structure": "a guess, made by putting other elements into another crystal's structure, and relaxing or resizing it with learned potentials"}, "ground_state": {"method": "r²SCAN", "program": "our DFT code", "energy_above_hull_meV_per_atom": 7, "magnetic_order": "none"}, "notes_on_the_results": {"notes": ["The remaining notes are on the crystal's structure and ground state.", "The crystal lies 7 meV per atom above another structure of this formula, one from OQMD in space group P4/n."]}, "run_times": {"this_property": ["Our DFT code, r²SCAN single point with density of states (28 atoms, 60 k-points, 400-point k-mesh for the density of states): 89 s on 16 vCPUs (AMD EPYC)."]}}